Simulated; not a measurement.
{"material": "amorphous Ga₀.₆Hf₀.₄O₁.₇ on AlGaAs₂", "family": "amorphous insulators on silicon, germanium and other cubic channels", "design": {"channel": "AlGaAs2", "host": "Ga", "guest": "Hf", "share": 0.4, "nitrogen": 0}, "what": "one cell of amorphous Ga₀.₆Hf₀.₄O₁.₇", "formula": "Ga24Hf16O68", "method": "Quenched from the melt with the learned potential PET-MAD, which also gave the vibrations, and relaxed with its cell in r²SCAN (our DFT code). The gap with vibrations is from one snapshot, so its difference from the gap at rest is noisy. A gap is at Γ. It passes over one filled level for every 20 anions, and up to as many empty ones that are spread over fewer than ten atoms. The optical permittivity is from r²SCAN in VASP.", "check_against_measurements": {"summary": "This method failed its check, against internal photoemission from one group on 12 channels and photoemission from seven groups on silicon. Between channels, a change in the insulator's conduction edge over the channel's valence edge was 0.68 eV off (root mean square), where 0.5 was allowed and predicting no change gives 0.70. A change of insulator was 0.69 eV off for electrons, against 0.64, and 0.87 for holes, against 0.92. Without silica, both were about twice as far off as predicting no change. Against internal photoemission, the conduction edges of insulators other than silica lay 0.5 eV too low on silicon, on average, and 0.5 eV too high on germanium. Barriers for holes were 0.7 eV too high on average, and Al₂O₃'s and HfO₂'s on silicon 0.9 to 2.3 eV too high. Nine of the alloy channels weren't compared, SiGe among them. The channel's gap, which the barrier for electrons subtracts, is unchecked, as are the density, the permittivity and the bonds.", "properties": {}}, "caveats": ["By our own rule, a cell is partly crystallised if its cations' strongest Bragg peak is over half a perfect crystal's. Glassy ones have 0.15 to 0.4 of it, and some lie between.", "The hybrid's gaps of these glasses can miss those of real films by about 2 eV either way. Silica's is 9.9 eV against a measured 8.9 (Afanas'ev and Stesmans, 2000)."], "quench_ps": 14.4, "partly_crystallised": false, "density_g_cm3": 7.149, "optical_permittivity_zz": 3.835, "gap_ev": {"r2scan": 3.523, "hse06": 4.644, "dielectric_dependent_pbe0": 5.494, "dielectric_dependent_pbe0_with_vibrations": 5.195}, "cations": {"Ga": {"anions_around": 4.458, "median_bond_angstrom": 1.877}, "Hf": {"anions_around": 6.875, "median_bond_angstrom": 2.13}}, "largest_force_left_ev_angstrom": 0.033, "structure_from_learned_potential": {"lattice_angstrom": [[10.938, 0.0, 0.0], [0.0, 10.938, 0.0], [0.0, 0.0, 10.938]], "sites_fractional": [["O", 0.5499, 0.5521, 0.8087], ["O", 0.0714, 0.4559, 0.5473], ["O", 0.9426, 0.783, 0.765], ["O", 0.8076, 0.567, 0.679], ["O", 0.4177, 0.2599, 0.6215], ["O", 0.6337, 0.7177, 0.0206], ["Hf", 0.7637, 0.0952, 0.0577], ["Hf", 0.6027, 0.989, 0.313], ["Ga", 0.3105, 0.678, 0.2679], ["O", 0.1031, 0.9672, 0.0062], ["Ga", 0.6768, 0.4711, 0.7405], ["O", 0.288, 0.2936, 0.379], ["O", 0.7742, 0.0293, 0.4049], ["Hf", 0.1054, 0.4492, 0.1544], ["Hf", 0.0671, 0.1512, 0.058], ["O", 0.4505, 0.6148, 0.3442], ["Ga", 0.8244, 0.2461, 0.6688], ["Hf", 0.1171, 0.3131, 0.4522], ["O", 0.0768, 0.8637, 0.311], ["O", 0.2443, 0.7835, 0.1537], ["Ga", 0.9302, 0.5079, 0.782], ["Ga", 0.099, 0.817, 0.6953], ["Ga", 0.0712, 0.0699, 0.5937], ["O", 0.1505, 0.1903, 0.8905], ["O", 0.7804, 0.2879, 0.5097], ["O", 0.159, 0.2639, 0.176], ["Ga", 0.5598, 0.1919, 0.8259], ["O", 0.3453, 0.934, 0.7127], ["O", 0.2784, 0.1035, 0.0442], ["O", 0.1256, 0.7139, 0.5617], ["Ga", 0.3766, 0.451, 0.3783], ["O", 0.9459, 0.3404, 0.7557], ["O", 0.1049, 0.6103, 0.0533], ["O", 0.8623, 0.7505, 0.4842], ["Hf", 0.5692, 0.8974, 0.0142], ["O", 0.091, 0.982, 0.7592], ["Ga", 0.731, 0.7076, 0.3824], ["O", 0.7562, 0.5456, 0.4181], ["O", 0.3833, 0.6511, 0.9503], ["Ga", 0.8295, 0.7303, 0.6511], ["O", 0.4768, 0.7354, 0.6161], ["O", 0.5976, 0.0855, 0.9598], ["O", 0.321, 0.481, 0.5361], ["Hf", 0.8457, 0.1958, 0.3416], ["Ga", 0.6641, 0.4043, 0.4563], ["Ga", 0.4623, 0.7441, 0.4575], ["Ga", 0.023, 0.7514, 0.4257], ["O", 0.5827, 0.4531, 0.5976], ["O", 0.7658, 0.9304, 0.9047], ["O", 0.4896, 0.0411, 0.4456], ["Hf", 0.8056, 0.671, 0.0646], ["O", 0.3106, 0.5939, 0.7308], ["Ga", 0.5342, 0.5824, 0.9741], ["Hf", 0.3271, 0.2708, 0.9566], ["O", 0.7862, 0.7102, 0.2304], ["O", 0.004, 0.1647, 0.4366], ["O", 0.9141, 0.1366, 0.179], ["O", 0.3144, 0.8003, 0.3934], ["O", 0.2668, 0.0386, 0.262], ["O", 0.7018, 0.3018, 0.772], ["O", 0.0168, 0.6346, 0.2951], ["O", 0.2486, 0.5181, 0.2696], ["Ga", 0.0711, 0.752, 0.1611], ["Ga", 0.844, 0.9694, 0.5432], ["O", 0.0064, 0.3375, 0.0238], ["O", 0.6066, 0.8145, 0.3951], ["O", 0.1359, 0.2242, 0.6224], ["O", 0.5905, 0.4852, 0.0929], ["O", 0.9156, 0.1003, 0.9477], ["Hf", 0.4071, 0.0819, 0.6042], ["O", 0.5301, 0.3765, 0.3522], ["Ga", 0.6634, 0.9445, 0.765], ["Hf", 0.2526, 0.0026, 0.8701], ["O", 0.8199, 0.522, 0.9129], ["O", 0.9422, 0.794, 0.0441], ["Hf", 0.4173, 0.4279, 0.692], ["O", 0.0026, 0.3812, 0.3138], ["O", 0.2051, 0.7811, 0.8275], ["O", 0.8877, 0.0924, 0.6567], ["O", 0.2312, 0.0337, 0.5213], ["Hf", 0.3969, 0.7645, 0.7735], ["O", 0.0825, 0.5634, 0.7762], ["O", 0.7042, 0.9422, 0.141], ["Ga", 0.8491, 0.3897, 0.0181], ["O", 0.7373, 0.8707, 0.6352], ["Hf", 0.9557, 0.923, 0.9004], ["O", 0.0075, 0.9166, 0.5454], ["O", 0.4788, 0.9278, 0.1817], ["O", 0.2529, 0.3871, 0.8016], ["O", 0.4262, 0.2665, 0.1356], ["O", 0.3728, 0.1354, 0.8224], ["Ga", 0.215, 0.9383, 0.3855], ["Ga", 0.182, 0.5607, 0.6147], ["Hf", 0.2207, 0.5735, 0.9069], ["Ga", 0.8786, 0.4999, 0.3066], ["O", 0.3792, 0.9028, 0.9683], ["Ga", 0.1109, 0.2987, 0.7676], ["O", 0.5862, 0.0783, 0.6992], ["O", 0.556, 0.8385, 0.8333], ["O", 0.8847, 0.5116, 0.1357], ["O", 0.7615, 0.3573, 0.2869], ["O", 0.7283, 0.2808, 0.0422], ["Hf", 0.5981, 0.3301, 0.181], ["Ga", 0.3046, 0.2019, 0.2366], ["O", 0.6643, 0.1519, 0.2359], ["Ga", 0.316, 0.9425, 0.127], ["O", 0.4782, 0.3345, 0.8706], ["O", 0.2477, 0.4297, 0.0254]]}, "structure_after_r2scan": {"lattice_angstrom": [[10.901, -0.065, -0.067], [-0.065, 10.916, 0.095], [-0.067, 0.095, 10.966]], "sites_fractional": [["O", 0.5494, 0.552, 0.8043], ["O", 0.0585, 0.462, 0.5465], ["O", 0.9418, 0.7822, 0.764], ["O", 0.8047, 0.5668, 0.6777], ["O", 0.4201, 0.2583, 0.6238], ["O", 0.6332, 0.7188, 0.018], ["Hf", 0.7655, 0.0964, 0.061], ["Hf", 0.6052, 0.9899, 0.312], ["Ga", 0.3051, 0.6764, 0.2754], ["O", 0.1037, 0.9638, 0.0066], ["Ga", 0.6723, 0.4704, 0.7348], ["O", 0.2913, 0.2896, 0.3786], ["O", 0.7775, 0.0317, 0.404], ["Hf", 0.1068, 0.4467, 0.1512], ["Hf", 0.0684, 0.1473, 0.0601], ["O", 0.4459, 0.6134, 0.3544], ["Ga", 0.8202, 0.2443, 0.6691], ["Hf", 0.1247, 0.3237, 0.4602], ["O", 0.0748, 0.8661, 0.3112], ["O", 0.2433, 0.7825, 0.1579], ["Ga", 0.9275, 0.5065, 0.7808], ["Ga", 0.0971, 0.8206, 0.6933], ["Ga", 0.0719, 0.0746, 0.5916], ["O", 0.1506, 0.1897, 0.8936], ["O", 0.7767, 0.2856, 0.5093], ["O", 0.1646, 0.2635, 0.1705], ["Ga", 0.5543, 0.1902, 0.8255], ["O", 0.3449, 0.9378, 0.7131], ["O", 0.2798, 0.1016, 0.0457], ["O", 0.1231, 0.7169, 0.5619], ["Ga", 0.3773, 0.447, 0.3811], ["O", 0.9428, 0.3391, 0.756], ["O", 0.1081, 0.6115, 0.0528], ["O", 0.8607, 0.7523, 0.4834], ["Hf", 0.5676, 0.8971, 0.0151], ["O", 0.0912, 0.9837, 0.7596], ["Ga", 0.7313, 0.7035, 0.3803], ["O", 0.7607, 0.5421, 0.4189], ["O", 0.3861, 0.6505, 0.9439], ["Ga", 0.8275, 0.7309, 0.6496], ["O", 0.4814, 0.7442, 0.6156], ["O", 0.6004, 0.0832, 0.9586], ["O", 0.3012, 0.4627, 0.5352], ["Hf", 0.8522, 0.1997, 0.3426], ["Ga", 0.6634, 0.4041, 0.4574], ["Ga", 0.4643, 0.7483, 0.4575], ["Ga", 0.0207, 0.7524, 0.4253], ["O", 0.576, 0.4562, 0.5922], ["O", 0.7667, 0.9249, 0.9025], ["O", 0.4916, 0.04, 0.4438], ["Hf", 0.8029, 0.6653, 0.0631], ["O", 0.3099, 0.5947, 0.7229], ["Ga", 0.537, 0.5818, 0.9689], ["Hf", 0.3269, 0.272, 0.9604], ["O", 0.7843, 0.7004, 0.2287], ["O", 0.0088, 0.1718, 0.4428], ["O", 0.9167, 0.1377, 0.1819], ["O", 0.3137, 0.8016, 0.3957], ["O", 0.2659, 0.0379, 0.2621], ["O", 0.6968, 0.302, 0.7672], ["O", 0.0176, 0.6361, 0.2976], ["O", 0.2474, 0.5149, 0.2711], ["Ga", 0.07, 0.7515, 0.161], ["Ga", 0.8427, 0.971, 0.545], ["O", 0.0073, 0.3352, 0.0211], ["O", 0.6097, 0.8131, 0.3916], ["O", 0.1386, 0.2278, 0.6273], ["O", 0.6061, 0.4893, 0.0884], ["O", 0.9158, 0.097, 0.9513], ["Hf", 0.4095, 0.0816, 0.5998], ["O", 0.5323, 0.3784, 0.349], ["Ga", 0.664, 0.9436, 0.7645], ["Hf", 0.2535, 0.0025, 0.8712], ["O", 0.8217, 0.5232, 0.9128], ["O", 0.9402, 0.7904, 0.0445], ["Hf", 0.4121, 0.4256, 0.6935], ["O", 0.0078, 0.379, 0.3143], ["O", 0.2051, 0.7795, 0.8249], ["O", 0.8845, 0.0919, 0.6595], ["O", 0.2314, 0.0366, 0.5203], ["Hf", 0.3963, 0.766, 0.7689], ["O", 0.0812, 0.5609, 0.7762], ["O", 0.7051, 0.9415, 0.1424], ["Ga", 0.8509, 0.3898, 0.0185], ["O", 0.7351, 0.8704, 0.6348], ["Hf", 0.9546, 0.9217, 0.899], ["O", 0.0066, 0.9206, 0.5466], ["O", 0.4792, 0.9285, 0.183], ["O", 0.2524, 0.3864, 0.8019], ["O", 0.4289, 0.2681, 0.1366], ["O", 0.3745, 0.1367, 0.8281], ["Ga", 0.2135, 0.9393, 0.3872], ["Ga", 0.1744, 0.5619, 0.616], ["Hf", 0.2197, 0.5778, 0.9067], ["Ga", 0.8837, 0.5005, 0.3066], ["O", 0.3773, 0.9017, 0.9716], ["Ga", 0.1076, 0.2984, 0.7716], ["O", 0.5855, 0.0779, 0.6997], ["O", 0.5522, 0.8417, 0.8346], ["O", 0.8937, 0.5094, 0.1352], ["O", 0.7662, 0.358, 0.2839], ["O", 0.7288, 0.2808, 0.0412], ["Hf", 0.6023, 0.3318, 0.1798], ["Ga", 0.3073, 0.2012, 0.2384], ["O", 0.665, 0.153, 0.233], ["Ga", 0.3158, 0.9425, 0.1292], ["O", 0.4783, 0.3357, 0.8727], ["O", 0.2496, 0.4324, 0.024]]}, "run_times": ["r²SCAN and HSE06 on the channel's crystal in our DFT code (8 atoms): 41 s on 16 vCPUs (AMD EPYC).", "melt, quench and vibrations of the glass with PET-MAD, 6 runs (108 atoms): 5,828 to 6,264 s each on 4 vCPUs (AMD EPYC).", "r²SCAN relaxation of the glass in our DFT code, 6 runs (108 atoms): 236 to 1,474 s each on 16 vCPUs (AMD EPYC, Intel Xeon).", "levels of the glass in our DFT code, once with HSE06 and twice with dielectric-dependent PBE0, 6 runs (108 atoms): 441 to 980 s each on 16 vCPUs (AMD EPYC, Intel Xeon).", "melt and quench of the insulator on the channel with PET-MAD, 10 runs (243 atoms): 698 to 1,610 s each on 16 vCPUs (AMD EPYC, Intel Xeon).", "r²SCAN relaxation of the stack in our DFT code, 10 runs (243 atoms): 259 to 1,030 s each on 16 vCPUs (AMD EPYC, Intel Xeon)."]}